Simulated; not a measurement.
{"formula": "La4SbP2", "space_group": "Cmcm", "property": "Bader charges", "method": {"name": "r²SCAN+rVV10, with Bader's analysis of the density", "program": "our DFT code", "known_error": "In our tests on over 100 crystals, our DFT code's and VASP's mean charges of an element differed by 0.01 e in the median, and by about 0.3 e at most, in perchlorates, where our DFT code's match a calculation with all the electrons."}, "notes": ["Sites are numbered by element in the order of the structure's list, and are given only where an element's atoms differ by 0.05 e or more.", "A Bader charge is not an oxidation state: in a salt it's usually smaller, and in an alloy it also counts how the atoms share the space.", "Our own script averages the atoms' charges, and gives any maximum of the density on a bond between two like atoms of a non-metal or metalloid to those atoms.", "Electrons between the atoms, as in an electride, count as an atom's unless the density has a maximum there.", "The values leave out spin–orbit coupling.", "The remaining notes are on the crystal's structure and ground state.", "r²SCAN+rVV10 can give a metal moments that are too large, or that the real one lacks, and can choose the wrong order."], "caution": "The crystal's structure or ground state is in some doubt; see the notes after the results.", "values": {"mean_charges_e": {"La": 1.39, "Sb": -1.78, "P": -1.89}, "charges_of_unlike_sites_e": {"La1": 1.55, "La2": 1.31, "La3": 1.36}, "mean_basin_volumes_Å3": {"La": 26.5, "Sb": 46.2, "P": 32.7}}, "structure": {"cell": {"a": 4.339, "b": 13.986, "c": 14.339}, "sites": [["La", "4a", 0, 0, 0], ["La", "4c", 0, 0.4384, 0.25], ["La", "8f", 0, 0.2677, 0.6167], ["Sb", "4c", 0, 0.1069, 0.25], ["P", "8f", 0, 0.3644, 0.0605]], "relaxed_in": "r²SCAN+rVV10", "starting_structure": "a calculated one from the Alexandria database"}, "ground_state": {"method": "r²SCAN+rVV10", "program": "our DFT code", "energy_above_hull_meV_per_atom": 28, "magnetic_order": "ferromagnetic", "kind_of_order_is_decided_in_this_method": false}, "notes_on_the_results": {"notes": ["The remaining notes are on the crystal's structure and ground state.", "The magnetic order is undecided, since a rougher run with opposed spins, which are slight within the atomic spheres, ended near or below parallel spins and wasn't followed up."]}, "run_times": {"this_property": ["Our DFT code, r²SCAN+rVV10 single point with Bader charges (14 atoms, 216 k-points, spin-polarised): 83 s on 16 vCPUs (AMD EPYC)."]}}